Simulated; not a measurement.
{"formula": "PrOs4P12", "space_group": "Im-3", "property": "electric field gradients and quadrupole couplings", "method": {"name": "r²SCAN", "program": "our DFT code", "known_error": "These runs use's own PAW data, which differ from the ground state's."}, "notes": ["The gradients are for atoms at rest. Vzz is the tensor's principal value of largest size. A coupling is the size of eQVzz/h, for the isotope's tabulated quadrupole moment Q (Stone, IAEA, INDC(NDS)-0833, 2021).", "Spin–orbit coupling is left out, which can move the gradients at and beside Os. In our tests it moved some heavy elements' by next to nothing, and Bi's in Bi₂Se₃ by over half.", "We haven't compared a gradient at Os with measurement, so the known error doesn't cover it.", "In our tests on five metals of lanthanides with 4f in the core, each relaxed in both codes, our DFT code's and VASP's gradients at atoms other than the lanthanide and Pt differed by up to a quarter, and small ones and their asymmetries by more.", "Any hyperfine field from the 4f moments of Pr is left out.", "The remaining notes are on the crystal's structure and ground state.", "Pr is calculated as trivalent, with its 4f electrons held in the core, so their moment and levels are left out. Its PAW file is pslibrary's, regenerated with an added f projector that was set by agreement with VASP.", "The ground state's values with spin–orbit coupling are our DFT code's without it, plus the changes that VASP finds in r²SCAN, since our DFT code can't add it with our PAW files that hold 4f electrons in the core."], "caution": "Some of these results are doubtful; see the notes after them.", "structure": {"cell": {"a": 8.105}, "sites": [["Pr", "2a", 0, 0, 0], ["Os", "8c", 0.25, 0.25, 0.25], ["P", "24g", 0, 0.1433, 0.3573]], "relaxed_in": "r²SCAN", "starting_structure": "a calculated one from the Materials Project"}, "values": {"sites": {"Pr": {"Vzz_1e21_V_per_m2": 0.0}, "Os": {"Vzz_1e21_V_per_m2": 19.2, "asymmetry": 0.0, "Vzz_axis": "along ⟨111⟩", "isotope": "189Os", "quadrupole_coupling_size_MHz": 400, "highest_NQR_line_MHz": 200}, "P": {"Vzz_1e21_V_per_m2": -5.75, "asymmetry": 0.59}}}, "ground_state": {"method": "r²SCAN", "program": "our DFT code", "energy_above_hull_meV_per_atom": 11, "magnetic_order_without_4f_moments": "none"}, "notes_on_the_results": {"notes": ["Among the atoms of Os, Vzz lies along 4 different directions.", "By Löwdin's projections in our DFT code, Os's d orbitals hold 7.21 electrons, and dxy + dx²−y² − (dxz + dyz)/2 − dz² is −0.02, with z along the axis of Vzz. These counts move charge from anions to cations, so they compare only between sites with like neighbours, and to about 0.03 electron. A positive imbalance makes Vzz more positive, but uneven p orbitals, which aren't counted, often outweigh it.", "At P, a coarser mesh of k-points may change the gradient by up to a quarter, or by 0.04 × 10²¹ V/m² where it is small."]}, "run_times": {"this_property": ["Our DFT code, r²SCAN single point with electric field gradients (17 atoms, 9×9×9 k-mesh): 40 s on 4 vCPUs (Intel Xeon).", "Our DFT code, r²SCAN single point with electric field gradients on a coarser k-mesh as a check (17 atoms, 7×7×7 k-mesh): 19 s on 4 vCPUs (Intel Xeon).", "Our DFT code, r²SCAN single point (17 atoms, 7×7×7 k-mesh): 19 s on 4 vCPUs (AMD EPYC).", "Together these used 5.2 vCPU-minutes."]}}